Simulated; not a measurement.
{"formula": "Rb3Mn2Br4Cl3", "space_group": "Immm", "property": "relaxed structure and formation energy", "method": {"name": "r²SCAN+U+rVV10 (U = 1.7 eV on Mn)", "program": "dft", "known_error": "On oxides and halides with a U in our tests, it missed measured formation enthalpies by 0.03 eV per atom and volumes by 2% on average. Its competing phases and elements may have used any of our builds. Put on one zero, their energies agreed within 0.13 meV per atom in nine of ten, but about one magnetic run in fifty ended in another state."}, "notes": ["A learned potential took the relaxation's first steps, and DFT finished it. No distortion of lower symmetry was looked for, except any that an order of spins or orbitals brings, so the crystal may be unstable against one.", "The hull is built from a list of measured and predicted phases of these elements, in the same method. Most of those were relaxed by a learned potential and then loosely by DFT, which in a few left the potential's cell as it was.", "The energies of the metals with a U, and of O₂, F₂ and Cl₂, each have a shift that is fitted to measured formation enthalpies.", "A label such as Rb1 counts that element's sites, in the structure's order.", "The formation energy is relative to bcc Rb, Mn's fitted energy, solid Br₂ and Cl₂'s fitted energy.", "Our list of phases has no other structure of this formula, so none was compared.", "Its gap is called direct or indirect in the zone of the magnetic cell, which is twice as large as the crystal's primitive cell and folds its bands.", "In our tests on five chlorides and bromides, the gap in r²SCAN with a U was up to 1.5 eV too narrow.", "r²SCAN+U+rVV10 can choose the wrong magnetic order, or give one to a crystal that really has none."], "structure": {"cell": {"a": 5.041, "b": 5.319, "c": 26.889}, "sites": [["Rb", "2a", 0, 0, 0], ["Rb", "4i", 0, 0, 0.1796], ["Mn", "4i", 0, 0, 0.4048], ["Br", "4i", 0, 0, 0.3058], ["Br", "4j", 0.5, 0, 0.0912], ["Cl", "2c", 0.5, 0.5, 0], ["Cl", "4j", 0.5, 0, 0.4069]], "relaxed_in": "r²SCAN+U+rVV10 (U = 1.7 eV on Mn)", "before_relaxation": {"source": "a calculated one from the Alexandria database", "space_group": "Immm", "cell": {"a": 5.108, "b": 5.413, "c": 27.346}, "sites": [["Rb", "2a", 0, 0, 0], ["Rb", "4i", 0, 0, 0.1798], ["Mn", "4i", 0, 0, 0.4059], ["Br", "4i", 0, 0, 0.3083], ["Br", "4j", 0.5, 0, 0.0914], ["Cl", "2c", 0.5, 0.5, 0], ["Cl", "4j", 0.5, 0, 0.4073]]}}, "values": {"formation_energy_eV_per_atom": -1.797, "energy_above_hull_meV_per_atom": 10, "band_gap_eV": 4.3, "gap_is_direct": false, "least_direct_gap_eV": 4.48, "density_g_per_cm3": 3.65, "volume_Å3_per_atom": 30.04, "magnetic_order": "antiferromagnetic", "kind_of_order_is_decided_in_this_method": true, "net_moment_μB_per_formula_unit": 0.0, "dimensions_of_bonding": 3, "is_polar": false, "nearest_neighbours_Å": {"Mn–Cl": 2.52, "Mn–Br": 2.66, "Rb–Br": 3.39}, "neighbours": {"Rb1": "4 Br at 3.52 Å and 8 Cl (4 at 3.65 and 4 at 3.66 Å) [RbBr₄Cl₈ cuboctahedron]", "Rb2": "7 Br (1 at 3.39, 2 at 3.46 and 4 at 3.69 Å) and 2 Cl at 3.53 Å", "Mn": "3 Cl (2 at 2.52 and 1 at 2.56 Å) and 3 Br at 2.66 Å [MnCl₃Br₃ octahedron]", "Br1": "1 Mn at 2.66 Å and 5 Rb (1 at 3.39 and 4 at 3.69 Å)", "Br2": "2 Mn at 2.66 Å (175° apart) and 4 Rb (2 at 3.46 and 2 at 3.52 Å)", "Cl1 and Cl2": "2 Mn at 2.52 to 2.56 Å (177 to 180° apart) and 4 Rb at 3.53 to 3.66 Å"}, "lowest_mixture_of_other_formulas": [{"formula": "Rb3Mn2Br2Cl5", "space_group": "I4/mmm", "share_of_atoms": 0.6, "formation_energy_eV_per_atom": -1.91, "structure_is_from": "Alexandria"}, {"formula": "RbMnBr3", "space_group": "Pnma", "share_of_atoms": 0.278, "formation_energy_eV_per_atom": -1.585, "structure_is_by_analogy": true}, {"formula": "Rb4MnBr6", "space_group": "R-3c", "share_of_atoms": 0.122, "formation_energy_eV_per_atom": -1.812, "structure_is_by_analogy": true}], "energy_above_that_mixture_meV_per_atom": 10}, "notes_on_the_results": {"notes": ["Through its 3 Br and 3 Cl, Mn shares corners with 5 Mn (Mn–Cl/Br–Mn 175 to 180°). That count leaves out Rb.", "Occupations of the d shells' natural orbitals, out of 1 for each spin, with U = 1.7 eV on Mn: Mn, majority 1.00 × 3, 0.99 × 2 and minority 0.10 × 2, 0.03 × 3."]}, "run_times": {"relaxation_and_ground_state": ["The learned potential PET-OMat, first guess at the structure, which DFT may not use (12 atoms): 7 s on 4 vCPUs (AMD EPYC).", "r²SCAN+U+rVV10 single point, 6 runs (12 atoms, spin-polarised): from 17 s (32 k-points, light settings) to 32 s (4×4×4 k-mesh, light settings) on 4 vCPUs (Intel Xeon), summing to 2.2 min.", "r²SCAN+U+rVV10 single point, 10 runs (spin-polarised): from 7 s (24 atoms, 32 k-points, light settings) to 27 s (24 atoms, 60 k-points) on 16 vCPUs, summing to 2.3 min.", "r²SCAN+U+rVV10 relaxation (12 atoms, 25 k-points, spin-polarised, 4 steps): 7 s on 16 vCPUs (AMD EPYC).", "r²SCAN+U+rVV10 single point with band energies, 2 runs (24 atoms, 60 k-points, spin-polarised): 45 s (bands at 33 k-points) and 82 s (bands at 45 k-points) on 16 vCPUs (Intel Xeon).", "Together these used 82 vCPU-minutes."]}}